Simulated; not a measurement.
{"series": "The residual resistivity of CoSi2 (fluorite) with Ir on sites of Co", "what_changes": "their number", "about": "These values are gathered from the members' own records, and the series may have further members that aren't given here. A pair of members is compared in the methods that have both. The methods disagree on it if two put it in opposite orders, each by more than any stated margin, and it's otherwise too close to tell if one is within that margin. Signs are counted likewise. A percentage is null where the mean size is within the margin. Agreement between methods doesn't show that they're right.", "quantities": [{"quantity": "the residual resistivity, in µΩ·cm", "methods_and_checks": ["The Kubo–Greenwood formula on plane-wave DFT in VASP, with our own extrapolation from an added scattering rate η to none, in three random supercells of about 200 sites, with their atoms at rest after relaxations by a learned potential and then PBEsol. The cells' scatter leaves a value unsure by several per cent or more, in all the methods alike, so close members' order is unsure. We didn't calculate whether a crystal would hold so much disorder. We compared about 680 of our results with about 3 defects for each 100 sites, in PBEsol, with the dilute limit by another method and program, which they needn't match exactly. In hosts with ample carriers, about 530 defects with no spin gave a median of 0.99 times that limit, with four fifths between 0.78 and 1.22 times, and all between 0.3 and 2.5. Another 70 weak scatterers, whose limit is under 5 µΩ·cm, gave 0.8 to 2.3 times, and 34 that were run with spin 0.2 to 1.9. In semimetals and other hosts with few carriers, 46 gave 0.1 to 3.3 times. That leaves out the cases that we call unresolved and ten whose guests lay in another place, and no larger amount was compared. The functionals share these errors, so their spread is no bound on them. This method narrowly passed its lab check on crystals. r²SCAN (or PBEsol, for three with moments) was off by a factor of 1.32 on average, where our limit for passing is 1.35, against the measured residual resistivities of 21 crystals with 2 to 26% of vacancies or solutes. It gave 0.6 to 1.3 times the measured value, but 3.5 times for one nitride whose perfect crystal is unstable. It put in the right order all ten pairs that differ only in amount, and whose measured values differ by over 20%. None had interstitials or exchanged atoms, and none was of NiAl, TiN, Ru, Mo, Rh or Ir."], "members": [{"member": "2.9 for each 100 of all its sites, which is 9% of its Co sites", "note": "In r²SCAN, PBEsol and LDA a higher range of η moves the value by over 20%.", "r²SCAN": 7.3, "PBEsol": 7.0, "LDA": 6.9}, {"member": "12.1 for each 100 of all its sites, which is 36% of its Co sites", "note": "A cell changed its shape by 3%, which a film's surroundings might not allow.", "r²SCAN": 45.8, "PBEsol": 44.7, "LDA": 44.4}], "agreement": {"margin": 2.0, "all methods": {"on_each_member's_sign": {"agree": 2, "disagree": 0}, "on_each_pair's_order": {"agree": 1, "disagree": 0}}, "PBEsol against r²SCAN": {"on_each_member's_sign": {"agree": 2, "disagree": 0}, "on_each_pair's_order": {"agree": 1, "disagree": 0}, "mean_difference": -0.7, "mean_absolute_difference_as_percent_of_the_mean_size": 2.6, "mean_absolute_difference_in_changes_between_members_as_percent_of_their_mean_size": 2.1}, "LDA against r²SCAN": {"on_each_member's_sign": {"agree": 2, "disagree": 0}, "on_each_pair's_order": {"agree": 1, "disagree": 0}, "mean_difference": -0.9, "mean_absolute_difference_as_percent_of_the_mean_size": 3.4, "mean_absolute_difference_in_changes_between_members_as_percent_of_their_mean_size": 2.6}}}]}